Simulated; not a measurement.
{"formula": "KSb", "space_group": "P2_1/c", "property": "the band gap in LAK, TASK, mTASK or HLE17, semilocal stand-ins for a hybrid", "method": {"name": "a meta-GGA made for gaps, starting from the crystal as relaxed in r²SCAN+rVV10", "program": "VASP 6.6.1", "settings": {"functional": "HLE17"}, "run_in": "HLE17", "in_general": "Each meta-GGA is self-consistent on the ground state's structure and magnetic order, without spin–orbit coupling. In our tests against measured gaps, mean errors for s–p semiconductors and wide-gap insulators were: TASK +0.1 and −0.5 eV, mTASK +0.4 and +0.5, LAK −0.2 and −2.4, HLE17 −0.3 and −1.7, and r²SCAN −0.6 and −2.5. All were low for oxides with empty d shells, and TASK averaged −0.7 in oxides and fluorides. VASP gives the levels, and our own scripts find the band edges. Any check in GPAW calls Libxc through a wrapper of our own for LAK and HLE17, and makes some of its PAW files afresh.", "caveats": ["HLE17's authors scaled its exchange and correlation empirically, partly to match semiconductors' measured band gaps, and this crystal may have been among those used."]}, "values": {"band_gap_in_HLE17_in_eV": 1.02, "excess_of_the_least_direct_gap_over_the_band_gap_in_HLE17_in_eV": 0}, "structure": {"cell": {"a": 7.149, "b": 6.932, "c": 13.352, "beta": 115.02}, "sites": [["K", "4e", 0.2205, 0.0992, 0.3313], ["K", "4e", 0.2403, 0.6675, 0.5325], ["Sb", "4e", 0.3175, 0.1677, 0.6217], ["Sb", "4e", 0.3207, 0.5995, 0.2869]], "relaxed_in": "r²SCAN+rVV10", "starting_structure": "a measured one from the Crystallography Open Database"}, "notes_on_the_results": {"notes": ["Band gap in HLE17, by VASP, on the structure that r²SCAN+rVV10 gave: 1.02 eV, direct, at a point near k = (0.22, 0, −0.01). Here k is in the reciprocal axes of the conventional cell.", "Band gap in r²SCAN+rVV10 itself, by our DFT code in the ground state: 0.94 eV, indirect, from a point near k = (0.12, 0, 0.25) to a point near k = (0.25, 0, −0.06)."]}, "run_times": {"this_calculation": ["VASP, HLE17 ground state and band-edge search (16 atoms, 36 k-points): 16 min on 16 vCPUs (Intel Xeon)."]}}